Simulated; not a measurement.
{"material": "amorphous In₁₁Se₈₉", "family": "infrared chalcogenide glasses", "design": {"base": "Se", "second": "In", "second_percent": 11, "third": null, "third_percent": 0, "fourth": null, "fourth_percent": 0}, "nominal_atomic_percent": {"In": 11.0, "Se": 89.0}, "method": "One cell of this glass, which learned potentials quenched from the melt and DFT then relaxed. One cell's values scatter about the glass's. The melts were cooled under a load, which was chosen to bring six trial glasses near their measured densities. So fast a quench leaves more disorder than a real glass has, and the composition may really crystallise or unmix. VASP then calculated the cells in r²SCAN+rVV10 at one k-point, without spin. A cell counts as relaxed if no force is over 0.15 eV/Å. A learned potential proposes how the ions follow a strain or a field, and directions in which it slides are pinned. That can leave one cell's modulus a fifth too high. The moduli are Voigt's averages, an upper bound. Neighbours are counted within 0.4 Å of the sum of their covalent radii but not across four-membered rings, and their means are over the atoms. The mean bond length averages each kind of bond's median. The formation energy is from the elements' crystals and molecules, whose runs had their own cutoff and k-meshes, with no correction. The electrons' responses are plain r²SCAN's. The spectrum is of independent electrons on a finer mesh, with the empty bands raised by HSE06's shift. Tauc's line is fitted where α is 100,000 to 400,000 per cm. The index is at 1550 nm, from that spectrum alone. The index leaves out the defects' absorption, below the Tauc gap or under 0.25 eV in r²SCAN. A nearly gapless cell's index can be a fifth from the others'.", "check_against_measurements": {"summary": "Against measurements on chalcogenide films and glasses, this method's mean error, and its root-mean-square error in a change, were: density 3% low and 4% (32 cases, and 1 with no value); Young's modulus 14% low and 20% (32 cases); index 7% high and 11% (18 cases); dielectric constant κ 4% high and 24% (8 cases, and 2 with no value); Tauc gap 22% low and 29% (27 cases). Over amorphous materials of all sorts, they were 1% high and 2% for 50 bond lengths, and 1% high and 13% for 53 coordination numbers. Between like materials the Tauc gap did no better than predicting no change. There were too few cases to judge dielectric constant κ. No formation energy or thermal conductivity was compared.", "properties": {"density": {"bar": "met", "least_change_taken_as_resolved": "10%"}, "Young's modulus": {"bar": "missed, with an error in a change of 20%, against a bar of 13% and 44% for predicting no change", "least_change_taken_as_resolved": "22%"}, "refractive index": {"bar": "missed, with an error in a change of 11%, against a bar of 3.5% and 22% for predicting no change", "least_change_taken_as_resolved": "13%"}, "mean bond length": {"bar": "missed, with an error in a change of 2.7% among films, against a bar of 2% and 22% for predicting no change", "least_change_taken_as_resolved": "4%"}, "mean coordination number": {"bar": "missed, with an error in a change of 13% (15% among films), against a bar of 10% and 69% for predicting no change", "least_change_taken_as_resolved": "17%"}}, "failed": {"Tauc gap, between like materials": "an error in a change of 29%, against a bar of 9% and 24% for predicting no change"}}, "atoms_in_the_cell": {"In": 12, "Se": 91}, "density_g_per_cm3": 4.561, "youngs_modulus_gpa": 14.622, "mean_coordination": 2.369, "mean_bond_length_angstrom": 2.485, "formation_energy_ev_per_atom": -0.082, "bulk_modulus_gpa": 11.65, "shear_modulus_gpa": 5.664, "failures": [], "structure_from_the_learned_potential": {"cubic_cell_side_angstrom": 14.512, "positions_angstrom": {"In": [[5.801, 10.025, 12.916], [6.948, 10.139, 1.892], [14.286, 8.936, 14.244], [3.519, 13.101, 13.3], [14.066, 12.575, 13.106], [1.417, 2.52, 14.182], [4.069, 8.823, 4.902], [1.179, 12.925, 9.825], [1.666, 9.582, 7.741], [7.732, 12.953, 12.684], [2.894, 12.72, 6.69], [5.129, 12.533, 9.94]], "Se": [[0.219, 8.916, 11.584], [3.305, 14.086, 1.118], [7.892, 8.028, 0.684], [1.398, 8.27, 5.434], [11.028, 13.805, 4.251], [7.161, 12.904, 8.097], [3.147, 8.471, 1.254], [7.425, 2.409, 12.259], [1.426, 14.161, 12.138], [4.753, 6.902, 1.931], [13.365, 3.007, 13.925], [9.094, 3.859, 8.436], [11.779, 8.291, 13.955], [3.374, 14.193, 8.73], [4.646, 4.415, 9.204], [6.262, 2.402, 14.305], [13.047, 5.318, 13.527], [4.569, 10.443, 2.976], [5.727, 1.219, 2.934], [10.597, 14.192, 9.172], [8.259, 0.02, 9.481], [11.176, 7.98, 1.677], [12.844, 10.697, 3.384], [11.745, 8.351, 9.501], [7.538, 6.217, 4.813], [2.753, 13.75, 4.391], [0.477, 11.833, 7.465], [8.682, 3.695, 2.38], [4.155, 6.305, 4.144], [4.146, 10.405, 7.093], [9.542, 11.153, 13.544], [1.434, 7.376, 8.992], [4.176, 4.606, 12.936], [9.05, 0.795, 12.647], [2.906, 2.842, 12.08], [1.925, 6.402, 6.834], [7.114, 8.511, 5.154], [1.614, 2.755, 3.185], [10.67, 0.991, 0.996], [11.023, 12.723, 10.948], [6.105, 11.961, 0.189], [4.117, 2.773, 5.917], [8.46, 2.756, 6.303], [0.199, 7.704, 2.181], [7.142, 10.906, 10.895], [12.47, 9.286, 5.202], [5.414, 14.21, 11.903], [11.158, 4.662, 7.932], [6.064, 7.602, 13.755], [7.264, 12.95, 4.539], [13.771, 10.969, 10.981], [1.796, 6.941, 14.292], [14.455, 2.325, 6.64], [2.869, 3.716, 1.47], [1.073, 0.301, 1.082], [11.932, 14.047, 12.682], [5.986, 13.907, 6.306], [3.161, 10.761, 10.338], [6.197, 6.06, 9.767], [13.659, 4.131, 5.379], [3.182, 10.505, 12.688], [9.17, 11.007, 2.924], [5.51, 2.707, 7.832], [7.899, 0.412, 3.437], [10.701, 3.331, 1.215], [1.047, 4.832, 4.229], [11.545, 0.787, 5.962], [8.979, 7.724, 11.943], [13.674, 0.147, 9.089], [10.618, 10.174, 6.394], [11.629, 5.237, 11.662], [12.307, 0.142, 2.448], [3.132, 6.627, 12.296], [10.772, 6.719, 6.764], [5.448, 3.262, 4.057], [1.295, 3.177, 8.371], [10.258, 12.016, 1.028], [13.419, 1.67, 10.816], [12.786, 6.415, 2.365], [9.448, 5.449, 12.466], [14.039, 12.52, 4.177], [9.508, 7.671, 9.701], [11.547, 10.492, 8.519], [1.743, 11.775, 3.675], [0.372, 11.273, 0.581], [10.471, 2.749, 5.227], [9.904, 6.206, 4.651], [5.587, 8.033, 8.626], [14.206, 3.808, 9.903], [7.494, 8.771, 7.458], [7.054, 4.353, 0.837]]}}, "structure_relaxed_by_dft": {"cubic_cell_side_angstrom": 14.61, "positions_angstrom": {"In": [[5.727, 10.262, 13.002], [6.947, 10.415, 1.866], [14.132, 9.205, 0.023], [3.431, 13.389, 13.283], [13.986, 12.529, 13.007], [1.583, 2.681, 14.274], [4.228, 9.032, 4.979], [1.24, 13.415, 9.828], [1.85, 9.636, 8.004], [7.661, 13.213, 12.581], [2.783, 12.747, 6.734], [5.054, 12.599, 9.884]], "Se": [[0.056, 8.793, 12.084], [3.392, 14.16, 1.124], [7.764, 8.156, 0.817], [1.509, 8.634, 5.455], [10.928, 13.822, 4.094], [7.198, 13.017, 8.049], [3.245, 8.409, 1.139], [7.437, 2.528, 12.322], [1.211, 14.369, 12.28], [4.835, 6.942, 2.081], [13.64, 3.283, 14.211], [9.348, 3.618, 8.656], [11.5, 8.767, 14.43], [3.446, 14.391, 8.645], [4.643, 4.244, 9.283], [6.474, 2.56, 14.464], [13.582, 5.545, 13.597], [4.735, 10.747, 3.16], [5.819, 1.399, 2.896], [10.502, 14.319, 9.168], [8.183, 0.036, 9.522], [10.957, 7.91, 1.878], [12.938, 10.655, 3.708], [11.224, 8.419, 9.867], [7.697, 6.221, 5.056], [2.677, 13.853, 4.461], [0.466, 11.816, 7.735], [8.923, 3.714, 2.485], [4.197, 6.48, 4.296], [4.262, 10.58, 7.233], [9.254, 11.124, 13.311], [1.446, 7.202, 8.806], [4.429, 4.635, 13.083], [9.085, 0.896, 12.608], [3.123, 2.905, 12.201], [2.04, 6.578, 6.572], [7.225, 8.511, 5.408], [1.657, 2.759, 3.069], [10.946, 1.094, 0.846], [11.034, 12.769, 10.836], [6.128, 12.235, 0.135], [4.246, 2.709, 5.961], [8.646, 2.724, 6.461], [0.118, 7.746, 2.165], [6.982, 11.017, 10.859], [12.625, 9.269, 5.562], [5.323, 14.411, 11.794], [11.328, 4.646, 8.113], [6.216, 7.799, 13.688], [7.315, 13.18, 4.407], [13.6, 10.685, 11.166], [2.01, 6.994, 14.245], [14.453, 2.297, 6.443], [3.046, 3.853, 1.512], [1.252, 0.51, 1.283], [11.849, 14.032, 12.681], [6.071, 14.003, 6.212], [2.849, 11.077, 10.497], [6.07, 5.985, 9.87], [13.675, 4.169, 5.251], [3.068, 10.73, 12.827], [9.452, 10.929, 2.606], [5.638, 2.656, 7.878], [8.003, 0.581, 3.383], [11.025, 3.378, 1.461], [0.918, 4.859, 4.025], [11.664, 0.617, 5.809], [9.228, 6.557, 12.421], [13.781, 0.275, 8.991], [10.505, 9.918, 6.419], [12.51, 5.401, 11.498], [12.335, 14.499, 2.305], [3.374, 6.654, 12.345], [10.759, 6.73, 7.134], [5.553, 3.357, 4.128], [1.398, 3.137, 8.024], [10.38, 11.771, 0.6], [13.478, 1.938, 10.554], [12.793, 6.484, 2.451], [10.396, 4.544, 12.065], [14.051, 12.596, 4.34], [9.081, 7.364, 10.241], [10.849, 10.418, 8.69], [1.65, 11.854, 3.773], [0.158, 11.618, 0.64], [10.63, 2.679, 5.306], [10.054, 6.254, 4.921], [5.449, 7.964, 8.728], [0.02, 3.939, 9.686], [7.428, 8.77, 7.75], [7.422, 4.48, 0.853]]}}, "run_times": ["melt and quench on a learned NEP in LAMMPS, and an anneal on PET-MAD-S 1.6, 6 runs (97 to 104 atoms): 1,015 to 1,123 s each on 4 vCPUs (AMD EPYC).", "r²SCAN+rVV10 relaxation in VASP, 6 runs (97 to 104 atoms): 971 to 2,190 s each on 16 vCPUs (AMD EPYC, Intel Xeon).", "r²SCAN response to a field in VASP, with no result, 2 runs: 74 to 134 s each on 16 vCPUs (AMD EPYC, Intel Xeon).", "r²SCAN+rVV10 elastic constants in VASP, with no result: 341 s on 16 vCPUs (AMD EPYC).", "HSE06 levels in VASP, 4 runs (97 to 104 atoms): 189 to 237 s each on 16 vCPUs (AMD EPYC, Intel Xeon).", "r²SCAN optical spectrum in VASP, 4 runs (97 to 104 atoms): 436 to 1,015 s each on 16 vCPUs (AMD EPYC).", "r²SCAN response to a field in VASP, 2 runs (98 to 103 atoms): 1,283 to 1,365 s each on 16 vCPUs (Intel Xeon).", "r²SCAN+rVV10 force constants in VASP, 2 runs (98 to 103 atoms): 566 to 1,127 s each on 16 vCPUs (AMD EPYC, Intel Xeon).", "r²SCAN+rVV10 elastic constants in VASP, 5 runs (97 to 103 atoms): 998 to 1,282 s each on 16 vCPUs (AMD EPYC, Intel Xeon)."]}